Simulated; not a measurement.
{"film": "amorphous InGaZnO₄ of low density (5.53 g/cm³)", "defect": "an oxygen vacancy", "method": "Plane-wave PAW DFT in VASP 6.6.1, with the potentials In_d, Ga_d_GW, Zn, O and H, at 450 eV, in a periodic amorphous cell of about 72 metal atoms, made self-consistent at the one k-point (¼, ¼, ¼). Each run begins with a rough one in PBEsol, which in a charged cell gives a BRMIX warning, as it starts from neutral atoms. Every run is a single point at a structure that r²SCAN relaxed in our DFT code, in a cell that a learned potential had quenched. A defect's structure is a minimum from a search about one site. It needn't be the lowest there, nor its charge the stable one. The cell has one defect for about 100 O, and a uniform background cancels any charge. Its O are matched to the perfect film's by the least movement, which also names any vacant site, and a distance from the defect is from the nearest of that site and its H. The O K edge is the absorption of X-rays by one O's 1s electron, in the dipole approximation, as the mean of three polarisations. The cell is made self-consistent, without spin, with a whole 1s electron or half of one taken from that O and from the cell, in the meta-GGA r²SCAN or LAK. With that density held, the empty levels are found at four special k-points. A line's energy is its level, plus the cost in total energy of the whole hole in the same functional, plus one constant for each method, which puts crystalline ZnO's highest peak at 537.6 eV, the median of seven published spectra, which span 1.1 eV. Lines are Gaussians, 1 eV wide at half height, and there are no vibrations or excitations of a second electron. Everything is for 528 to 548 eV. The edge is where the cross-section first reaches 0.25 Mb, the mean energy is weighted by it, and a peak is a maximum that stands out by 3% of the highest. An initial-state shift is the depth of r²SCAN's 1s level with no hole, less the mean in the perfect cell. For that, the levels of the half of the atoms that lie furthest from the defect are aligned with the perfect cell's. The O is the hydroxyl's, or at a vacancy the one within 4 Å whose level the vacancy changes most, up or down. It's compared with the O at the same site of the perfect film. A film's spectrum would be the mean over all its O. The initial-state shifts aren't corrected for the charged defect's periodic images or background. In, Ga and Zn count as bonded to O within 2.65, 2.35 and 2.5 Å, and to H within 2.45, 2.2 and 2.25, and H to O within 1.3.", "film's_making": "The film is modelled by 8 cubic, periodic and stoichiometric cells of 168 atoms, with no surface and no hydrogen of their own. A learned potential cooled each from a melt, at 10 K/ps from 1,900 to 700 K, in a swollen box that it then released, which left it less dense, with wider voids. r²SCAN relaxed the cells to zero pressure, though a cube keeps a shear stress of about 1 GPa, and aged them: it put a vacancy (neutral, and +2) or a proton at each O, or a hydride beside each metal atom, relaxed, undid that and relaxed again, and kept any form that was over 0.04 eV lower with no O–O or metal–metal bond. A wider search can still find lower ones. A sputtered or ALD film isn't made so, and its structure may differ.", "known_errors": "At three sites in r²SCAN with a whole hole, a 3×3×3 mesh in place of the four k-points changed the cross-section by 1% on average, and moved the edge and peaks by at most 0.1 eV, though a faint peak can come or go. No larger cell was tried, and no second code has repeated a spectrum.", "lab_check": "Six measured peaks of crystalline β-Ga₂O₃, In₂O₃ and Mg(OH)₂ were compared with our nearest ones. On the scale that we had fixed beforehand, from the highest peaks of ZnO and MgO, r²SCAN's with a whole hole were 1.0 eV off on average, or 30% of the peaks' spacing, which misses our bar of 15%. That matched different peaks of MgO, so after seeing the spectra we set the scale here on ZnO alone. On it the miss is 0.5 eV (15%) with a whole hole in either functional, which is no fresh test. Half a hole does as well on the oxides, but gives no separate first peak in the hydroxide. The heights weren't checked, and we found no measured spectrum of a film like these or of a defect.", "series": "O K edges: oxygen vacancies in amorphous InGaZnO₄ of low density (5.53 g/cm³)", "cell": {"name": "cell 8, site 127", "atoms_with_no_defect": "In24 Ga24 Zn24 O96", "side_Å": 13.19, "film's_density_g/cm³": 5.53}, "charge": "+2", "metals_about_the_vacant_site_in_the_perfect_film": "In2Zn", "atoms_within_4_Å_of_the_defect_or_described_below,_by_their_numbers_in_this_cell,_xyz_in_Å": "the vacant site: 0.00 0.00 0.00; O 110: 1.99 1.78 0.18; Zn 67: 0.69 2.40 -1.20; In 8: 1.74 -2.28 0.07; O 120: 0.27 -2.59 1.47; O 91: 2.79 -0.82 -0.97; Zn 65: -1.70 -2.37 1.33; In 11: -0.89 0.38 3.17; O 114: -2.22 -0.91 2.39; O 78: -0.52 2.32 2.53; O 106: -2.77 1.75 -1.15; O 161: -0.49 3.47 -0.14; Ga 32: 3.46 0.79 -0.33; O 156: 0.67 -3.19 -1.48; O 138: -0.34 2.05 -2.93; Zn 48: -2.29 2.89 0.35; O 144: -0.53 -0.79 -3.59; O 164: 0.73 -0.65 3.62; Zn 50: -3.52 0.19 1.48; O 77: -3.73 -1.05 0.02", "O": "atom 114", "is": "the most changed O within 4 Å", "neighbours_(and_how_many_O_each_metal_has)": "Zn at 1.88 Å (3 O), Zn at 1.93 Å (4 O), In at 2.01 Å (4 O)", "from_the_defect_Å": 3.39, "in_the_perfect_film": "Zn at 1.87 Å (3 O), Zn at 1.90 Å (4 O), In at 2.07 Å (4 O)", "moved_from_there_Å": 0.14, "initial-state_shift_in_r²SCAN_eV": 0.04, "of_which_the_change_from_the_perfect_film_eV": 0.4, "absorption_in_the_perfect_film": {"cross-section_in_Mb_at_every_0.5_eV_from_528_eV": {"r²SCAN, whole hole": "0.00 0.00 0.00 0.00 0.02 0.08 0.17 0.32 0.47 0.63 0.79 0.91 0.91 0.84 0.77 0.75 0.78 0.78 0.70 0.56 0.45 0.39 0.38 0.43 0.49 0.50 0.45 0.45 0.46 0.46 0.41 0.38 0.40 0.44 0.45 0.45 0.49 0.51 0.51 0.48 0.42", "r²SCAN, half a hole": "0.00 0.00 0.00 0.01 0.05 0.11 0.21 0.35 0.46 0.56 0.70 0.85 0.92 0.95 0.96 0.97 0.98 0.97 0.87 0.70 0.56 0.49 0.50 0.57 0.61 0.57 0.53 0.53 0.54 0.52 0.46 0.44 0.49 0.51 0.50 0.53 0.58 0.60 0.59 0.53 0.47", "LAK, whole hole": "0.00 0.00 0.00 0.00 0.03 0.09 0.18 0.35 0.54 0.71 0.83 0.89 0.87 0.80 0.74 0.71 0.74 0.73 0.64 0.50 0.41 0.37 0.37 0.43 0.48 0.47 0.43 0.43 0.44 0.42 0.38 0.36 0.39 0.44 0.47 0.48 0.49 0.50 0.49 0.45 0.39"}, "peaks_in_eV_(and_Mb)": {"r²SCAN, whole hole": "533.7 (0.93), 536.3 (0.79), 540.3 (0.51), 546.7 (0.51)", "r²SCAN, half a hole": "536.2 (0.98), 540.0 (0.61), 546.6 (0.60)", "LAK, whole hole": "533.6 (0.90), 536.2 (0.75), 540.1 (0.48), 546.6 (0.50)"}, "edge_eV": {"r²SCAN, whole hole": 531.29, "r²SCAN, half a hole": 531.14, "LAK, whole hole": 531.23}, "mean_energy_eV": {"r²SCAN, whole hole": 538.7, "r²SCAN, half a hole": 538.84, "LAK, whole hole": 538.62}}, "absorption_with_the_defect": {"cross-section_in_Mb_at_every_0.5_eV_from_528_eV": {"r²SCAN, whole hole": "0.00 0.00 0.00 0.00 0.01 0.08 0.21 0.33 0.45 0.55 0.74 0.91 0.98 0.90 0.72 0.70 0.72 0.71 0.75 0.70 0.56 0.45 0.37 0.35 0.41 0.50 0.53 0.52 0.48 0.41 0.36 0.33 0.33 0.34 0.36 0.41 0.44 0.47 0.50 0.54 0.53", "r²SCAN, half a hole": "0.00 0.00 0.00 0.00 0.02 0.08 0.20 0.37 0.48 0.57 0.70 0.84 0.98 0.92 0.81 0.87 0.94 0.93 0.90 0.83 0.72 0.57 0.46 0.48 0.56 0.63 0.65 0.62 0.55 0.47 0.41 0.39 0.38 0.39 0.42 0.45 0.49 0.53 0.58 0.61 0.55", "LAK, whole hole": "0.00 0.00 0.00 0.00 0.03 0.12 0.23 0.36 0.52 0.68 0.83 0.86 0.87 0.77 0.66 0.69 0.71 0.71 0.71 0.61 0.49 0.41 0.37 0.36 0.44 0.49 0.50 0.47 0.42 0.36 0.33 0.32 0.33 0.35 0.39 0.43 0.44 0.46 0.50 0.54 0.49"}, "peaks_in_eV_(and_Mb)": {"r²SCAN, whole hole": "534.0 (0.98), 537.1 (0.75), 541.1 (0.53)", "r²SCAN, half a hole": "534.1 (0.98), 536.1 (0.95), 540.9 (0.65), 547.4 (0.61)", "LAK, whole hole": "533.9 (0.87), 536.8 (0.72), 540.8 (0.50), 547.5 (0.54)"}, "edge_eV": {"r²SCAN, whole hole": 531.15, "r²SCAN, half a hole": 531.15, "LAK, whole hole": 531.08}, "mean_energy_eV": {"r²SCAN, whole hole": 538.62, "r²SCAN, half a hole": 538.76, "LAK, whole hole": 538.53}}, "change_from_the_perfect_film_eV": {"edge": {"r²SCAN, whole hole": -0.14, "r²SCAN, half a hole": 0.01, "LAK, whole hole": -0.15}, "mean energy": {"r²SCAN, whole hole": -0.08, "r²SCAN, half a hole": -0.08, "LAK, whole hole": -0.08}}, "run_times": ["r²SCAN ground state, with core levels and field gradients, in VASP, 2 runs (167 to 168 atoms): 569 to 925 s each on 16 vCPUs (AMD EPYC, Intel Xeon).", "r²SCAN single point with a core hole, and its absorption at that density, in VASP, 2 runs (167 to 168 atoms): 2,725 to 3,192 s each on 16 vCPUs (AMD EPYC).", "r²SCAN single point with half a core hole, and its absorption at that density, in VASP, 2 runs (167 to 168 atoms): 2,228 to 2,316 s each on 16 vCPUs (AMD EPYC, Intel Xeon).", "LAK single point with a core hole, and its absorption at that density, in VASP, 2 runs (167 to 168 atoms): 1,782 to 3,330 s each on 16 vCPUs (AMD EPYC).", "LAK ground state, with core levels and field gradients, in VASP, 2 runs (167 to 168 atoms): 880 to 1,311 s each on 16 vCPUs (Intel Xeon)."]}